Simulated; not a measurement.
{"reaction": "SiMe3(NEt2) + H2O → SiMe2(NEt2)(OH) + CH4", "what": "Exchange of Me in (diethylamino)trimethylsilane with H2O, in the gas", "ligands": {"Me": "methyl", "NEt2": "diethylamido", "OH": "hydroxo"}, "about": "Each species is calculated as one uncharged molecule in vacuum, in its lowest form found, whatever its form in a real solid, liquid or vapour. Molecules are chosen to fill series, and some have never been made.", "series": ["Exchange of Me in SiMe3Z with H2O, in the gas", "Exchange of Me in SiMe3(NEt2) with a co-reactant, in the gas"], "method": {"program": "The DFT code, in Gaussian basis sets, with all electrons and scalar relativity (X2C).", "structures": "Shapes, conformers and spins were searched with the learned potential OrbMol-v2. The lowest few of each spin were then relaxed in PBE0-D3(BJ), which also gave the harmonic vibrations. That used x2c-TZVPPall on C and H, and the energies' basis on other atoms.", "energies": "Single points on those structures, each with a search for lower electronic states, in x2c-TZVPPall (quadruple zeta from K on) with added diffuse functions, and with no counterpoise correction. Open shells are unrestricted, and so is a singlet where that lowers it. Each species has the spin that is lowest in ωB97M-V, which is the main method. ωB97M(2) is a double hybrid.", "CCSD(T)": "On restricted Hartree–Fock orbitals, in x2c-TZVPPall, plus MP2's change on going to x2c-QZVPPall with added diffuse functions. Hf to Hg instead have cc-pwCVTZ-PP and cc-pwCVQZ-PP, with core potentials. The valence is correlated, with any shells just under it, and the rest is frozen. It isn't extrapolated to a complete basis.", "thermal_terms": "An ideal gas at 1 bar, of rigid rotors with PBE0-D3(BJ)'s unscaled harmonic vibrations. The entropy of modes under about 100 cm⁻¹ is damped by Grimme's formula. Only one conformer counts, so entropies and free energies of floppy molecules are rough. All the methods share these terms, and the spin–orbit shift.", "charges_and_bond_orders": "Intrinsic charges and spin populations come from the DFT code's own form of intrinsic atomic orbitals, and bond orders are Wiberg–Mayer indices in similar orbitals.", "spin_orbit_coupling": "Only degenerate radicals' first-order lowering is counted, from their PBE0 orbitals, or for a free atom from the DFT code's built-in PBE atom."}, "check_against_measurements": "On 30 measured exchange enthalpies (nearly all the mean, per ligand, of replacing all of a centre's halides, methyls or hydrides with HF or water), ωB97M-V is off by a mean of 5 kJ/mol (11%), and passes the marks that were set beforehand. Its changes between like molecules are 19% off, and 58 of the 58 clear ones have the right sign. The other methods' mean errors are PBE0-D3(BJ) 15% on 32, r²SCAN-D4 10% on 32, ωB97M(2) 9.7%, CCSD(T) 7.6%. Cases that the two ωB97M functionals were probably fitted to don't count for those.", "check_of_the_search": "Of 139 random reactions that were searched again, with 2.5 times the effort and other random starts, 0 of 263 species and 2 of 32 saddles came out over 4 kJ/mol lower. The largest fall in a barrier was 41 kJ/mol (13%). The reaction enthalpies moved by a mean of 0.1 kJ/mol (0.04%). That leaves out 1 whose repeat hadn't ended.", "products_less_reactants": {"enthalpy_at_298_K_kJ_per_mol": {"ωB97M-V": -112.2, "PBE0-D3(BJ)": -105.5, "r²SCAN-D4": -116.1, "ωB97M(2)": -113.2, "CCSD(T)": -113.4}, "agreement": "The 5 values agree on its sign. They span 11 kJ/mol, or 9% of ωB97M-V's.", "its_parts_kJ_per_mol": {"ωB97M-V electronic energy": -113.8, "spin–orbit shift": 0.0, "PBE0-D3(BJ) zero-point energy": 2.9, "heating to 298 K": -1.4}, "PBE0-D3(BJ)_entropy_at_298_K_J_per_mol_K": -12, "ωB97M-V_Gibbs_energy_at_1_bar_kJ_per_mol": {"298 K": -109, "500 K": -106, "700 K": -103}, "D3(BJ)_dispersion's_part_of_PBE0's_value_kJ_per_mol": 4.4}, "barrier": {"path": "One step, in the reactant's spin, in which one molecule of the co-reactant binds to the centre, and passes a hydrogen to the leaving ligand's donor atom. No other mechanism was searched, and one may be faster. Any complex of the two reactants isn't calculated here. Where a Lewis acid meets a base such as NH3 or H2O, the barrier from their complex can be higher by 100 kJ/mol or more.", "search": "It's the lowest found in 40 tries with the learned potential OrbMol-v2, refined in PBE0-D3(BJ). Only the potential's own saddle, which lies close by, was followed downhill to both sides.", "check_against_measurements": "This kind of step is unchecked, as the check had no such case. A check on 9 measured activation energies (of β-hydride elimination from alkyls of B, Al and Ga, and of the decay of SiH4, Si2H6 and GeH4) missed its marks, as only 5 gave a saddle in PBE0. With ωB97M-V added for such saddles, 9 of the same cases give one, and ωB97M-V is off by a mean of 10 kJ/mol (6.3%), and most on Si2H6, whose saddle lies under its products. Its changes between like molecules are 83% off, and too few are clear for a verdict.", "from_the_separate_reactants_to_the_saddle_without_tunnelling": {"enthalpy_at_298_K_kJ_per_mol": {"ωB97M-V": 183.2, "PBE0-D3(BJ)": 177.4, "r²SCAN-D4": 167.6, "ωB97M(2)": 188.8, "CCSD(T)": 189.6}, "agreement": "The 5 values agree on its sign. They span 22 kJ/mol, or 12% of ωB97M-V's.", "its_parts_kJ_per_mol": {"ωB97M-V electronic energy": 189.2, "spin–orbit shift": 0.0, "PBE0-D3(BJ) zero-point energy": 1.6, "heating to 298 K": -7.5}, "PBE0-D3(BJ)_entropy_at_298_K_J_per_mol_K": -177, "ωB97M-V_Gibbs_energy_at_1_bar_kJ_per_mol": {"298 K": 236, "500 K": 271, "700 K": 306}, "D3(BJ)_dispersion's_part_of_PBE0's_value_kJ_per_mol": -9.7}, "saddle_in_PBE0-D3(BJ)": {"imaginary_wavenumber_cm⁻¹": 1215, "breaking": [{"bond": "O–H", "length_Å": 1.215, "order": 0.38}, {"bond": "Si–C", "length_Å": 2.259, "order": 0.35}], "forming": [{"bond": "C–H", "length_Å": 1.364, "order": 0.4}, {"bond": "Si–O", "length_Å": 1.973, "order": 0.36}], "moving_hydrogen's_intrinsic_charge_e": 0.32, "centre's_intrinsic_charge_e": 1.36, "atoms_Å": "Si 0.000 0.000 0.000; C -0.744 -0.766 -1.575; H -0.148 -0.472 -2.442; H -1.787 -0.519 -1.779; H -0.676 -1.854 -1.493; C 1.610 -0.980 0.071; H 1.953 -1.220 -0.937; H 2.405 -0.430 0.581; H 1.470 -1.930 0.597; C -1.799 -0.905 1.023; H -2.194 -1.006 2.044; H -1.714 -1.912 0.619; H -2.541 -0.340 0.462; C 0.450 2.447 -2.705; C -0.557 2.229 -1.585; N 0.021 1.679 -0.371; C 0.669 2.696 0.444; C -0.294 3.486 1.314; H -0.030 2.900 -3.576; H 1.260 3.107 -2.390; H 0.896 1.500 -3.015; H -1.039 3.184 -1.345; H -1.356 1.580 -1.941; H 1.424 2.232 1.077; H 1.210 3.380 -0.220; H -1.078 3.957 0.716; H -0.765 2.827 2.042; H 0.232 4.279 1.852; O 0.196 0.405 1.922; H -0.777 -0.282 1.675; H 0.897 -0.114 2.320"}}, "rates": {"method": "Transition-state theory for this one path, with no tunnelling or recrossing, for a free precursor molecule in 100 Pa of the co-reactant. It's capped where the step or its reverse would outrun the collisions of hard spheres 5 Å across. Where the two bind by over about 90 kJ/mol, most of the precursor can be held as their complex, and reacts more slowly than this. It's the forward rate alone, in the high-pressure limit, so a small molecule at a reactor's pressure can be far slower, and a surface far faster. The rates aren't checked against measurements, and an error of 10 kJ/mol changes one 8-fold at 300 °C. The methods share their entropies, whose error can be tenfold too, and isn't in the spread.", "200 °C": {"log10_of_the_rate_per_s": {"ωB97M-V": -19.4, "PBE0-D3(BJ)": -18.8, "r²SCAN-D4": -17.7, "ωB97M(2)": -20.0, "CCSD(T)": -20.1}, "spread_across_methods_in_powers_of_ten": 2.4, "in_ωB97M-V": {"set_by": "the saddle", "ΔH_kJ_per_mol": 183, "log10_of_the_prefactor_of_exp(−ΔH/RT)_per_s": 0.8}}, "300 °C": {"log10_of_the_rate_per_s": {"ωB97M-V": -15.8, "PBE0-D3(BJ)": -15.3, "r²SCAN-D4": -14.4, "ωB97M(2)": -16.3, "CCSD(T)": -16.4}, "spread_across_methods_in_powers_of_ten": 2.0, "in_ωB97M-V": {"set_by": "the saddle", "ΔH_kJ_per_mol": 184, "log10_of_the_prefactor_of_exp(−ΔH/RT)_per_s": 0.9}}, "400 °C": {"log10_of_the_rate_per_s": {"ωB97M-V": -13.2, "PBE0-D3(BJ)": -12.8, "r²SCAN-D4": -12.0, "ωB97M(2)": -13.7, "CCSD(T)": -13.7}, "spread_across_methods_in_powers_of_ten": 1.7, "in_ωB97M-V": {"set_by": "the saddle", "ΔH_kJ_per_mol": 184, "log10_of_the_prefactor_of_exp(−ΔH/RT)_per_s": 1.1}}}, "species": [{"species": "SiMe3(NEt2)", "name": "(diethylamino)trimethylsilane", "formula": "C7H19NSi", "spin": "singlet", "starts_relaxed": {"by the learned potential": 36, "by DFT, until clearly higher": 3}, "in_PBE0-D3(BJ)": {"bonds_to_the_centre": [{"ligand": "Me", "count": 3, "distances_Å": {"Si–C": 1.878}, "bond_order": 0.84, "relaxed_force_constant_N_per_m": 275, "ligand's_intrinsic_charge_e": -0.32}, {"ligand": "NEt2", "count": 1, "distances_Å": {"Si–N": 1.729}, "bond_order": 0.85, "relaxed_force_constant_N_per_m": 401, "ligand's_intrinsic_charge_e": -0.35}], "angles_degrees": {"C–Si–C": [108, 109, 110], "C–Si–N": [109, 112]}, "centre's_charge_e": {"intrinsic": 1.28, "Bader": 2.94}, "dipole_moment_D": 0.32, "highest_filled_level_eV": -5.93, "orbital_gap_eV": 5.69, "zero_point_energy_kJ_per_mol": 656.9, "entropy_at_298_K_J_per_mol_K": 484, "strongest_harmonic_infrared_bands_[cm⁻¹,km/mol]": [[852, 158], [862, 114], [1224, 86], [1270, 104], [3120, 133]], "atoms_Å": "Si 0.000 0.000 0.000; C -1.567 -0.393 -0.958; H -1.468 -0.116 -2.010; H -2.422 0.154 -0.552; H -1.801 -1.460 -0.919; C 1.383 -1.047 -0.708; H 1.594 -0.787 -1.748; H 2.304 -0.913 -0.137; H 1.117 -2.107 -0.684; C -0.265 -0.419 1.804; H 0.626 -0.212 2.400; H -0.492 -1.484 1.901; H -1.101 0.134 2.236; C 2.299 2.632 -1.448; C 0.838 2.213 -1.400; N 0.438 1.669 -0.117; C 0.115 2.653 0.892; C -1.288 3.236 0.775; H 2.551 3.064 -2.420; H 2.521 3.380 -0.684; H 2.948 1.773 -1.272; H 0.201 3.066 -1.668; H 0.658 1.465 -2.179; H 0.235 2.204 1.881; H 0.849 3.466 0.848; H -1.451 3.683 -0.207; H -2.042 2.458 0.915; H -1.456 4.010 1.528"}}, {"species": "H2O", "name": "water", "formula": "H2O", "smiles": "O", "spin": "singlet"}, {"species": "SiMe2(NEt2)(OH)", "name": "(diethylamino)(hydroxy)dimethylsilane", "formula": "C6H17NOSi", "spin": "singlet", "starts_relaxed": {"by the learned potential": 40, "by DFT, until clearly higher": 3}, "in_PBE0-D3(BJ)": {"bonds_to_the_centre": [{"ligand": "Me", "count": 2, "distances_Å": {"Si–C": 1.861}, "bond_order": 0.85, "relaxed_force_constant_N_per_m": 297, "ligand's_intrinsic_charge_e": -0.31}, {"ligand": "NEt2", "count": 1, "distances_Å": {"Si–N": 1.719}, "bond_order": 0.86, "relaxed_force_constant_N_per_m": 424, "ligand's_intrinsic_charge_e": -0.35}, {"ligand": "OH", "count": 1, "distances_Å": {"Si–O": 1.662}, "bond_order": 0.76, "relaxed_force_constant_N_per_m": 423, "ligand's_intrinsic_charge_e": -0.47}], "angles_degrees": {"C–Si–C": [112], "C–Si–N": [108, 112], "C–Si–O": [103, 110], "N–Si–O": [112]}, "centre's_charge_e": {"intrinsic": 1.45, "Bader": 3.04}, "dipole_moment_D": 1.65, "highest_filled_level_eV": -6.19, "orbital_gap_eV": 5.9, "zero_point_energy_kJ_per_mol": 599.0, "entropy_at_298_K_J_per_mol_K": 475, "strongest_harmonic_infrared_bands_[cm⁻¹,km/mol]": [[873, 260], [1223, 86], [1278, 98], [1405, 83], [3119, 105]], "atoms_Å": "Si 0.000 0.000 0.000; C 0.016 -1.229 -1.397; H -0.700 -0.944 -2.170; H 1.002 -1.280 -1.865; H -0.241 -2.229 -1.040; C -1.643 0.024 0.883; H -2.432 0.251 0.162; H -1.682 0.787 1.664; H -1.875 -0.940 1.340; C 3.097 -1.930 0.747; C 2.603 -0.492 0.704; N 1.231 -0.335 1.151; C 1.047 -0.320 2.586; C 1.328 1.029 3.232; H 3.034 -2.342 1.755; H 4.139 -1.994 0.426; H 2.494 -2.560 0.090; H 2.686 -0.112 -0.319; H 3.268 0.143 1.303; H 1.692 -1.081 3.041; H 0.025 -0.625 2.821; H 2.338 1.376 3.005; H 1.230 0.974 4.319; H 0.626 1.783 2.868; O 0.259 1.444 -0.782; H 0.435 2.200 -0.224"}}, {"species": "CH4", "name": "methane", "formula": "CH4", "smiles": "C", "spin": "singlet"}], "run_times": ["search over shapes, conformers and spins, with the learned potential OrbMol-v2, 4 runs (3 to 28 atoms): 13 to 96 s each on 4 vCPUs (AMD EPYC, Intel Xeon).", "PBE0-D3(BJ) relaxations and vibrations, in the DFT code, 2 runs (26 to 28 atoms): 122 to 149 s each on 8 vCPUs (AMD EPYC).", "single points in four functionals, with PBE0's charges and bond orders, in the DFT code, 2 runs (26 to 28 atoms): 92 to 122 s each on 8 vCPUs (AMD EPYC).", "PBE0-D3(BJ) relaxations and vibrations, in the DFT code, 2 runs (3 to 5 atoms): 7 s each on 4 vCPUs (AMD EPYC).", "single points in four functionals, with PBE0's charges and bond orders, in the DFT code, 2 runs (3 to 5 atoms): 13 to 14 s each on 4 vCPUs (AMD EPYC).", "CCSD(T) in a triple-zeta basis, and MP2 in a quadruple-zeta one, in the DFT code, 2 runs (28 to 31 atoms): 23 to 33 s each on one H200.", "CCSD(T) in a triple-zeta basis, and MP2 in a quadruple-zeta one, in the DFT code, 2 runs (3 to 5 atoms): 3 to 5 s each on 4 vCPUs (AMD EPYC).", "CCSD(T) in a triple-zeta basis, and MP2 in a quadruple-zeta one, in the DFT code (26 atoms): 355 s on 32 vCPUs (AMD EPYC).", "search for the saddle point, with the learned potential OrbMol-v2 (31 atoms): 1,345 s on 4 vCPUs (AMD EPYC).", "PBE0-D3(BJ) saddle search and vibrations, in the DFT code (31 atoms): 85 s on 16 vCPUs (AMD EPYC).", "single points in four functionals, with PBE0's charges and bond orders, in the DFT code (31 atoms): 117 s on 16 vCPUs (AMD EPYC)."]}